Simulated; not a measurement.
{"material": "LuCu2Si2", "space_group": "I4/mmm (139)", "method": "Plane-wave PAW DFT in our DFT code, on a perfect, fully ordered crystal, which may really be disordered, or stable only at another pressure or temperature. The main method, r²SCAN, relaxed it at 0 K within its space group, and searched its primitive cell for a lower electronic or magnetic state. Its Fermi surface is in r²SCAN, PBEsol, LAK (the meta-GGA of Lebeda, Aschebrock and Kümmel), HSE06 and r²SCAN with spin–orbit coupling, all from that structure and any moments, with no further search. Spin–orbit coupling is left out unless it's named. The interpolated bands were cut into sheets at a row of energies, for a thermal mean at 295 K, and Chambers's formula was summed over the electrons' semiclassical orbits on them, without magnetic breakdown. Except in any section on phonons, the scattering isn't calculated. Every state is assumed to have either the same mean free path λ or the same relaxation time, whose size then cancels from the weak-field Hall coefficient.", "definitions": "The Hall tensor R is that of E = (R B) × J, and is negative for electrons. Its mean is a third of its trace. The Hall density is 1/|eR|, from that mean, and counts the carriers only for a single round pocket. ρλ is the resistivity times an equal path, and its mean is that of the mean conductivity. The Hall mobility is the size of the mean R over the mean resistivity, so in an anisotropic metal it mixes directions. It's left out where the anisotropy is extreme, or puts it above the mobility for every choice of axes. The ballistic conductance is per area of the named plane. x lies along a, y in the plane of a and b, and z at right angles to both.", "tests": "Our tests, as shares of a Hall tensor's largest component (or of 0.5e-10 m³/C, if that is more), for assumed scattering: in the main method, finer meshes and sheets moved about 4,000 metals' tensors at 0 K by a median 0.3%, about one in 100 by over 10%, and the worst by 56%. Our own sum over the triangles stands in for the orbits where the usual sheets failed, where ρλ differs over tenfold between directions, or where the tensors at 0 and 295 K lie very far apart. In PBEsol, VASP with BoltzTraP2 repeated 131 cells of up to 8 atoms within a median 2.5% for equal paths and 5% for equal times, though a tenth were over about 20% off, and the worst 73%. The finer settings moved the mean transverse magnetoresistance at 100 T nm by a median 0.3% of itself and up to 20%, where it's over 0.001%. HSE06's k-mesh is twice as coarse as the others', and neither it nor the phonons' meshes were tested.", "lab_check": "Our Hall coefficients missed their lab check, which was fixed beforehand for equal paths. In 15 nonmagnetic compounds at room temperature, two of them silicides and none an aluminide, the main method's differed from the measured ones by a median 59%, with one sign wrong, and 5 of 14 elements' signs were wrong too. For equal times the compounds' differed by 57%, with no sign wrong. With the phonons' own scattering they differed by 39%, with no sign wrong, in the 14 that gave a value. Most of the measurements are of films or were read off figures, and three doubtful ones were left out. Other studies of three of our worst misses, which we looked for only afterwards, differ from those used by up to tenfold and lie nearer to ours, so these figures may overstate our errors up to twofold.", "series": ["Crystals in I4/mmm with 2 Cu, 2 Si and 1 X in the primitive cell: Hall coefficients", "Crystals in I4/mmm with 1 Lu, 2 Si and 2 X in the primitive cell: Hall coefficients"], "with_the_phonons'_scattering": "Its phonons weren't calculated, so its stability is unchecked too.", "Hall_coefficient_at_295_K_for_assumed_scattering_1e-10_m3_C": {"r²SCAN": {"equal_mean_free_paths": {"field along a": 2.77, "field along c": 1.26, "mean": 2.27}, "equal_relaxation_times": {"field along a": 1.22, "field along c": 0.272, "mean": 0.907}}, "PBEsol": {"equal_mean_free_paths": {"field along a": 3.9, "field along c": 2.23, "mean": 3.34}, "equal_relaxation_times": {"field along a": 1.48, "field along c": 0.451, "mean": 1.14}}, "LAK": {"equal_mean_free_paths": {"field along a": 2.37, "field along c": 0.893, "mean": 1.88}, "equal_relaxation_times": {"field along a": 1.36, "field along c": 0.215, "mean": 0.979}}, "HSE06": {"equal_mean_free_paths": {"field along a": 2.4, "field along c": 0.804, "mean": 1.87}, "equal_relaxation_times": {"field along a": 1.22, "field along c": 0.082, "mean": 0.839}}, "r²SCAN with spin–orbit coupling": {"equal_mean_free_paths": {"field along a": 2.75, "field along c": 1.24, "mean": 2.25}, "equal_relaxation_times": {"field along a": 1.23, "field along c": 0.271, "mean": 0.913}}}, "its_mean_for_equal_paths": {"sign": "All 5 methods with a value have it positive, though they share that assumption.", "range_across_methods_1e-10_m3_C": 1.47, "as_percent_of_their_mean_size": 63.0}, "from_that_mean": {"r²SCAN": {"sign": "as of holes", "Hall_density_1e22_per_cm3": 2.75, "Hall_density_per_atom": 0.414, "Hall_mobility_for_each_nm_of_path_cm2_V_s": 1.25}, "PBEsol": {"sign": "as of holes", "Hall_density_1e22_per_cm3": 1.87, "Hall_density_per_atom": 0.28, "Hall_mobility_for_each_nm_of_path_cm2_V_s": 1.96}, "LAK": {"sign": "as of holes", "Hall_density_1e22_per_cm3": 3.32, "Hall_density_per_atom": 0.498, "Hall_mobility_for_each_nm_of_path_cm2_V_s": 1.02}, "HSE06": {"sign": "as of holes", "Hall_density_1e22_per_cm3": 3.34, "Hall_density_per_atom": 0.502, "Hall_mobility_for_each_nm_of_path_cm2_V_s": 1.02}, "r²SCAN with spin–orbit coupling": {"sign": "as of holes", "Hall_density_1e22_per_cm3": 2.77, "Hall_density_per_atom": 0.416, "Hall_mobility_for_each_nm_of_path_cm2_V_s": 1.24}}, "by_band_in_r²SCAN_for_equal_paths": {"about": "The bands near the Fermi level, upwards in energy, but for those with next to no part. Two that a screw axis sticks together on a face of the zone count as one.", "bands": [{"percent_of_the_conductivity": 24.1, "part_of_the_mean_Hall_coefficient_1e-10_m3_C": 2.45}, {"percent_of_the_conductivity": 75.9, "part_of_the_mean_Hall_coefficient_1e-10_m3_C": -0.183}]}, "magnetoresistance": {"about": "The rise of the resistivity in a field, in % and to no finer than 0.001, for equal paths. It depends only on the field times the path. A mean is over fields and currents along x, y and z. These values have no lab check.", "transverse_mean": {"r²SCAN": {"100 T nm": 0.56, "1000 T nm": 19.0}, "PBEsol": {"100 T nm": 0.93, "1000 T nm": 24.0}, "LAK": {"100 T nm": 0.41, "1000 T nm": 18.0}, "HSE06": {"100 T nm": 0.42, "1000 T nm": 18.0}, "r²SCAN with spin–orbit coupling": {"100 T nm": 0.56, "1000 T nm": 19.0}}, "longitudinal_mean": {"r²SCAN": {"100 T nm": 0.29, "1000 T nm": 10.0}, "PBEsol": {"100 T nm": 0.64, "1000 T nm": 15.0}, "LAK": {"100 T nm": 0.16, "1000 T nm": 8.9}, "HSE06": {"100 T nm": 0.17, "1000 T nm": 9.0}, "r²SCAN with spin–orbit coupling": {"100 T nm": 0.29, "1000 T nm": 10.0}}, "in_r²SCAN_at_100_T_nm": {"field along x": {"current along x": 0.26, "current along y": 0.47, "current along z": 0.89}, "field along y": {"current along x": 0.47, "current along y": 0.26, "current along z": 0.89}, "field along z": {"current along x": 0.34, "current along y": 0.34, "current along z": 0.36}}}, "Fermi_surface": {"r²SCAN": {"rho_lambda_1e-16_ohm_m2": {"along a": 18.1, "along c": 18.1, "mean": 18.1}, "mean_speed_1e5_m_s": 8.76, "ballistic_conductance_1e15_S_m2": {"(001)": 0.392, "(100)": 0.423, "(110)": 0.403, "(101)": 0.422, "(111)": 0.404}}, "PBEsol": {"rho_lambda_1e-16_ohm_m2": {"along a": 17.5, "along c": 16.3, "mean": 17.1}, "mean_speed_1e5_m_s": 8.2, "ballistic_conductance_1e15_S_m2": {"(001)": 0.43, "(100)": 0.44, "(110)": 0.423, "(101)": 0.443, "(111)": 0.424}}, "LAK": {"rho_lambda_1e-16_ohm_m2": {"along a": 18.2, "along c": 18.9, "mean": 18.5}, "mean_speed_1e5_m_s": 8.91, "ballistic_conductance_1e15_S_m2": {"(001)": 0.38, "(100)": 0.418, "(110)": 0.4, "(101)": 0.415, "(111)": 0.399}}, "HSE06": {"rho_lambda_1e-16_ohm_m2": {"along a": 18.2, "along c": 18.9, "mean": 18.4}, "mean_speed_1e5_m_s": 10.2, "ballistic_conductance_1e15_S_m2": {"(001)": 0.38, "(100)": 0.419, "(110)": 0.402, "(101)": 0.417, "(111)": 0.402}}, "r²SCAN with spin–orbit coupling": {"rho_lambda_1e-16_ohm_m2": {"along a": 18.1, "along c": 18.2, "mean": 18.1}, "mean_speed_1e5_m_s": 8.74, "ballistic_conductance_1e15_S_m2": {"(001)": 0.391, "(100)": 0.422, "(110)": 0.403, "(101)": 0.422, "(111)": 0.404}}}, "at_0_K": {"Hall_coefficient_1e-10_m3_C": {"r²SCAN": {"equal_mean_free_paths": {"field along a": 2.33, "field along c": 0.929, "mean": 1.86}, "equal_relaxation_times": {"field along a": 1.18, "field along c": 0.233, "mean": 0.866}}}, "largest_change_of_a_component_with_finer_meshes_and_sheets_in_r²SCAN": {"equal_mean_free_paths": {"1e-10_m3_C": 0.003, "percent_of_the_largest_component": 0.1}, "equal_relaxation_times": {"1e-10_m3_C": 0.002, "percent_of_the_largest_component": 0.2}}}, "copper_calculated_likewise": {"Hall_coefficient_at_295_K_1e-10_m3_C": {"with_the_phonons'_scattering": {"r²SCAN": -0.399, "PBEsol": -0.389, "RPBE": -0.477}, "equal_mean_free_paths": {"r²SCAN": -0.357, "PBEsol": -0.358, "LAK": -0.35, "HSE06": -0.375}, "equal_relaxation_times": {"r²SCAN": -0.452, "PBEsol": -0.453, "LAK": -0.444, "HSE06": -0.472}}, "transverse_magnetoresistance_at_100_T_nm_percent": {"r²SCAN": 0.027, "PBEsol": 0.027, "LAK": 0.027, "HSE06": 0.028}}, "structure_in_r²SCAN": {"conventional_cell": {"lengths_A": [3.8862, 3.8862, 9.9411], "angles_deg": [90.0, 90.0, 90.0]}, "primitive_vectors_A": [[-1.9431, 1.9431, 4.9705], [1.9431, -1.9431, 4.9705], [1.9431, 1.9431, -4.9705]], "fractional_sites": [["Lu", 0.0, 0.0, 0.0], ["Cu", 0.75, 0.25, 0.5], ["Cu", 0.25, 0.75, 0.5], ["Si", 0.3838, 0.3838, 0.0], ["Si", 0.6162, 0.6162, 0.0]]}, "run_times": ["r²SCAN relaxation of the crystal, with a search for lower electronic states, in our DFT code (5 atoms): 189 s on 32 vCPUs (AMD EPYC).", "r²SCAN Fermi sheets at 295 K, with their orbits in a magnetic field, in our DFT code (5 atoms): 65 s on 16 vCPUs (AMD EPYC).", "r²SCAN Fermi sheets at 0 K, with their orbits in a magnetic field, in our DFT code, 2 runs (5 atoms): 15 to 94 s each on 16 vCPUs (AMD EPYC).", "PBEsol Fermi sheets at 295 K, with their orbits in a magnetic field, in our DFT code (5 atoms): 50 s on 16 vCPUs (AMD EPYC).", "LAK Fermi sheets at 295 K, with their orbits in a magnetic field, in our DFT code (5 atoms): 46 s on 16 vCPUs (AMD EPYC).", "HSE06 Fermi sheets at 295 K, with their orbits in a magnetic field, in our DFT code (5 atoms): 51 s on 16 vCPUs (AMD EPYC).", "r²SCAN with spin–orbit coupling Fermi sheets at 295 K, with their orbits in a magnetic field, in our DFT code (5 atoms): 267 s on 16 vCPUs (Intel Xeon)."]}